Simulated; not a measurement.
{"subject": "A step of wet etching: the Si–Si bond of Si(OH)₃–SiH₃, attacked in water by OH⁻, with 4 further water molecules", "context": "The cluster is a free molecule that stands for one site of silicon, with no lattice to hold it. The etchant is met in TMAH, KOH and ammonia baths. Clusters and etchants are crossed systematically, so this needn't be a workable etch, and one step's rate isn't a film's etch rate.", "cluster_smiles": "O[Si:1](O)(O)[SiH3:2]", "etchant_smiles": "[OH-:3]", "numbered_atoms": "1 is the centre, 2 leaves it, and 3 or an atom like it attacks. Protons on N, O, S and halogens are free to move, so the names are of the starting forms.", "total_charge": -1, "method": {"search": "A learned potential (OrbMol-v2), with a correction for the solvent that we fitted to DFT, searched at random for the complexes, intermediates and saddles, with protons passing directly or by way of the other molecules. It kept only paths on which the named etchant breaks the named bond, though a water may bind the centre too, and which leave the cluster's other bonds whole. So an attack by another of the molecules, on another bond or on a capping group may be faster. Most of that search ran on a quicker network that we taught to copy the potential, which then refined the lowest. All structures are closed shells, so no path by way of radicals, or of the solid's own electrons and holes, was searched.", "structures_and_vibrations": "B3LYP-D4 in PySCF, in a C-PCM continuum of water with SMD's radii (but at least 2 Å for metals), then converged the lowest candidates, followed each saddle downhill to both its ends by relaxations in short steps, and gave the vibrations, by differences of its forces. Its basis is def2-SVP on H to F, and def2-TZVP on heavier atoms without the main groups' f functions, with diffuse functions on N, chalcogens and halogens. Every structure, vibration and energy here is from DFT or beyond. ", "energies": "Final energies are single points by PySCF, in the def2-TZVPD basis with density fitting, in SMD's continuum of water at 25 °C, with SMD18's radii for Br and I and at least 2 Å for each metal. Elements past Kr have def2's scalar-relativistic core potentials, and there is no other relativity, no spin–orbit coupling and no counterpoise correction. The second continuum is C-PCM, with 1.2 times the van der Waals radii (1.32 Å for H, and at least 2.4 Å for metals) and no surface tensions. The values in a vacuum are on the same structures. There most ions with two or more negative charges don't bind their last electrons, which only the basis holds in. CCSD(T) is a composite estimate of its basis limit in a vacuum, with ωB97M-V's solvation energy added: Hartree–Fock in quadruple zeta, MP2's correlation extrapolated from triple and quadruple zeta (both by PySCF), and Psi4's DLPNO-CCSD(T) less its local MP2 in triple zeta, with its normal cut-offs, but for a tight one on pairs and looser ones on triples. The bases are jun-cc-pV(n+d)Z for H, B to F and Al to Cl, cc-pwCVnZ for the d block, and aug-cc-pwCVnZ less its highest diffuse shell for the heavier p block, with core potentials from Cu on. The d block's outer cores and the heavier p block's d shells are correlated, and other cores are frozen. On 14 small reactions of ours, the local approximation was 0.014 eV (0.6% of their mean size) from canonical CCSD(T) on average, and at most 0.04 eV (3%), and bound every complex a little too weakly.", "charges_and_bond_orders": "Charges, Wiberg's bond orders (both in intrinsic atomic orbitals) and frontier levels are ωB97M-V's in SMD. Atoms are numbered by their lines in that point's own structure, and angles are in degrees.", "free_energies": "A free energy adds to each method's energy the zero-point and thermal terms of a rigid rotor and harmonic oscillator, with Grimme's free-rotor entropy for soft modes, at 1 mol/L. Each state is the lowest arrangement that was found for it, with no symmetry number or entropy of conformers, so values are for one bond. Changes of conformer and of hydrogen bonds, the moves of protons away from an intermediate's centre or within the reactants' and products' complexes, and a metal's uptake of water are all taken to be fast.", "barriers_and_rates": "The barrier is the largest rise in free energy along the path, from the separate reactants, their complex, or any intermediate that is reached before that rise's top. B3LYP-D4, with estimated thermal terms, judges which minima off the path are so reached. But where such a minimum seemed deep enough to raise the barrier, and its way in lay within about 30 kJ/mol of that top, ωB97M-V at 25 °C settles it for all methods. Every method's barrier is along the path that is lowest by ωB97M-V, which needn't be its own lowest. Rates are Eyring's, with no tunnelling or recrossing. The continuum is that of pure water at 25 °C at every temperature, which is a rough stand-in for a hot or concentrated bath, and its own entropy is counted in the energy. Bringing molecules together costs a gas's entropy here, so a barrier from the separate reactants probably grows too fast with temperature, by roughly 15 kJ/mol in 100 K, and these rates give no reliable activation energy."}, "known_errors": "These calculations missed their check against measurements, in every method. On 31 measured rates of molecules in water, ωB97M-V's barriers are 13 kJ/mol (17%) off on average, which is over a hundredfold in rate. It orders 49 of 53 clearly different pairs of molecules' rates rightly, but its differences are about as far off as the measured ones are large. Against 19 etch rates of Si, Ge and their compounds, each taken as one site's barrier, it's 27 kJ/mol (30%) off, and orders only 16 of 21 clear pairs rightly, so it doesn't predict selectivities. Its 22 activation energies are 30 kJ/mol (51%) too low on average. No molecule tested an oxidation, fluoride's attack on Si, or any bond of Si or Ge but Si–O, and nothing tested HfO₂, ZrO₂, a low-k film or any III–V compound but AlN. For Si–Si and Si–H bonds, ωB97M-V's barriers are 4 kJ/mol (5%) off on average against five etch rates of silicon, in baths with no oxidant. Water's own path also runs in such a bath, so a barrier above water's doesn't mean that this etchant slows the step. In our own tests, three new searches in place of the one, with an earlier and less thorough way of following them up, moved 102 barriers by 4 kJ/mol (6%) on average, 13 of them by over 10, and by at most 26. Converging and vibrating the structures again in a triple-zeta basis on every atom moved 21 smaller cases' barriers by 1.2 kJ/mol (1.4%) on average, and by at most 4. The forces leave out the grid's response. Adding it, on a finer grid, moved 34 structures' free energies by 0.3 kJ/mol on average (0.4% of a typical barrier), and by at most 3.", "separate_reactants": {"about": "The zero of every level is the cluster alone at 1 mol/L, and the etchant together with its waters at 1 mol/L, each in the continuum. The etchant's waters are arranged as in a further search, for forms with fewer hydrogen bonds, whose softer vibrations lower the free energy. ", "cluster": {"centre": "Si2", "centre's_charge": 1.56, "centre's_neighbours": [{"atoms": "Si2–Si5", "group": "SiH₃, which leaves", "length_ang": 2.341, "bond_order": 0.9, "charge": 0.3}, {"atoms": "Si2–O1", "group": "OH", "length_ang": 1.649, "bond_order": 0.74, "charge": -0.91, "hydrogen_bonds_accepted": 0, "angle_from_the_leaving_atom": 114}, {"atoms": "Si2–O3", "group": "OH", "length_ang": 1.648, "bond_order": 0.76, "charge": -0.91, "hydrogen_bonds_accepted": 0, "angle_from_the_leaving_atom": 105}, {"atoms": "Si2–O4", "group": "OH", "length_ang": 1.649, "bond_order": 0.74, "charge": -0.91, "hydrogen_bonds_accepted": 0, "angle_from_the_leaving_atom": 114}], "highest_filled_eV": -10.131, "lowest_empty_eV": 0.69}, "etchant_with_its_waters": {"molecules": "OH⁻ + 4 H₂O", "highest_filled_eV": -9.997}}, "mechanism": "associative: the centre takes a new group, and the bond breaks afterwards", "lowest_path_found": [{"point": "the reactants' complex", "molecules": "Si₂H₅O₃⁻ + 5 H₂O", "free_energy_at_25_C_kJ_per_mol": {"ωB97M-V": -15.7, "PBE0-D3(BJ)": -21.7, "r²SCAN-D4": -22.4, "LC-ωPBE-D3(BJ)": -12.9, "CCSD(T)": -14.5, "ωB97M-V in C-PCM": -24.4}, "energy_without_thermal_terms_by_ωB97M-V_kJ_per_mol": -84.3, "centre": "Si2", "centre's_charge": 1.54, "centre's_neighbours": [{"atoms": "Si2–Si5", "group": "SiH₃, which leaves", "length_ang": 2.354, "bond_order": 0.85, "charge": 0.22}, {"atoms": "Si2–O1", "group": "O", "length_ang": 1.604, "bond_order": 0.89, "charge": -1.04, "hydrogen_bonds_accepted": 3, "angle_from_the_leaving_atom": 109}, {"atoms": "Si2–O3", "group": "OH", "length_ang": 1.659, "bond_order": 0.72, "charge": -0.94, "hydrogen_bonds_accepted": 0, "angle_from_the_leaving_atom": 110}, {"atoms": "Si2–O4", "group": "OH", "length_ang": 1.659, "bond_order": 0.72, "charge": -0.94, "hydrogen_bonds_accepted": 0, "angle_from_the_leaving_atom": 109}], "imaginary_modes_counted_as_real_per_cm": ["66i"]}, {"point": "saddle 1", "what": "Between the two ends of its descents, Si2–O10 forms.", "unstable_mode_per_cm": "146i", "that_mode_mostly_changes": ["Si2–O10"], "free_energy_at_25_C_kJ_per_mol": {"ωB97M-V": 36.6, "PBE0-D3(BJ)": 37.4, "r²SCAN-D4": 33.2, "LC-ωPBE-D3(BJ)": 44.3, "CCSD(T)": 44.6, "ωB97M-V in C-PCM": 28.7}, "energy_without_thermal_terms_by_ωB97M-V_kJ_per_mol": -39.7, "centre": "Si2", "centre's_charge": 1.52, "centre's_neighbours": [{"atoms": "Si2–Si5", "group": "SiH₃, which leaves", "length_ang": 2.333, "bond_order": 0.89, "charge": 0.29}, {"atoms": "Si2–O1", "group": "OH", "length_ang": 1.671, "bond_order": 0.71, "charge": -0.93, "hydrogen_bonds_accepted": 0, "angle_from_the_leaving_atom": 119}, {"atoms": "Si2–O3", "group": "OH", "length_ang": 1.693, "bond_order": 0.67, "charge": -0.94, "hydrogen_bonds_accepted": 0, "angle_from_the_leaving_atom": 99}, {"atoms": "Si2–O4", "group": "OH", "length_ang": 1.65, "bond_order": 0.75, "charge": -0.94, "hydrogen_bonds_accepted": 0, "angle_from_the_leaving_atom": 118}, {"atoms": "Si2–O10", "group": "OH", "length_ang": 2.406, "bond_order": 0.19, "charge": -0.9, "hydrogen_bonds_accepted": 2, "angle_from_the_leaving_atom": 77}]}, {"point": "intermediate 1", "what": "an adduct", "molecules": "Si₂H₇O₄⁻ + 4 H₂O", "free_energy_at_25_C_kJ_per_mol": {"ωB97M-V": 16.2, "PBE0-D3(BJ)": 20.2, "r²SCAN-D4": 15.9, "LC-ωPBE-D3(BJ)": 25.0, "CCSD(T)": 20.2, "ωB97M-V in C-PCM": 9.8}, "energy_without_thermal_terms_by_ωB97M-V_kJ_per_mol": -72.6, "centre": "Si2", "centre's_charge": 1.52, "centre's_neighbours": [{"atoms": "Si2–Si5", "group": "SiH₃, which leaves", "length_ang": 2.367, "bond_order": 0.85, "charge": 0.24}, {"atoms": "Si2–O1", "group": "OH", "length_ang": 1.705, "bond_order": 0.66, "charge": -0.89, "hydrogen_bonds_accepted": 1, "angle_from_the_leaving_atom": 119}, {"atoms": "Si2–O3", "group": "OH", "length_ang": 1.785, "bond_order": 0.54, "charge": -0.92, "hydrogen_bonds_accepted": 1, "angle_from_the_leaving_atom": 95}, {"atoms": "Si2–O4", "group": "OH", "length_ang": 1.706, "bond_order": 0.66, "charge": -0.89, "hydrogen_bonds_accepted": 1, "angle_from_the_leaving_atom": 121}, {"atoms": "Si2–O6", "group": "OH", "length_ang": 1.806, "bond_order": 0.52, "charge": -0.91, "hydrogen_bonds_accepted": 1, "angle_from_the_leaving_atom": 89}]}, {"point": "saddle 2", "what": "Between the two ends of its descents, Si2–Si5 breaks and H12 moves from O3 to Si5.", "unstable_mode_per_cm": "147i", "that_mode_mostly_changes": ["Si2–Si5"], "free_energy_at_25_C_kJ_per_mol": {"ωB97M-V": 22.6, "PBE0-D3(BJ)": 28.2, "r²SCAN-D4": 28.8, "LC-ωPBE-D3(BJ)": 41.8, "CCSD(T)": 31.1, "ωB97M-V in C-PCM": 16.0}, "energy_without_thermal_terms_by_ωB97M-V_kJ_per_mol": -50.1, "centre": "Si2", "centre's_charge": 1.78, "centre's_neighbours": [{"atoms": "Si2–Si5", "group": "SiH₃, which leaves", "length_ang": 2.987, "bond_order": 0.39, "charge": -0.17}, {"atoms": "Si2–O1", "group": "OH", "length_ang": 1.659, "bond_order": 0.73, "charge": -0.91, "hydrogen_bonds_accepted": 0, "angle_from_the_leaving_atom": 84}, {"atoms": "Si2–O3", "group": "OH", "length_ang": 1.685, "bond_order": 0.66, "charge": -0.85, "hydrogen_bonds_accepted": 2, "angle_from_the_leaving_atom": 84}, {"atoms": "Si2–O4", "group": "OH", "length_ang": 1.691, "bond_order": 0.63, "charge": -0.9, "hydrogen_bonds_accepted": 1, "angle_from_the_leaving_atom": 178}, {"atoms": "Si2–O6", "group": "OH", "length_ang": 1.662, "bond_order": 0.73, "charge": -0.91, "hydrogen_bonds_accepted": 0, "angle_from_the_leaving_atom": 85}]}, {"point": "the products' complex", "molecules": "SiH₃O₄⁻ + SiH₄ + 4 H₂O", "free_energy_at_25_C_kJ_per_mol": {"ωB97M-V": -119.0, "PBE0-D3(BJ)": -101.4, "r²SCAN-D4": -115.2, "LC-ωPBE-D3(BJ)": -103.2, "CCSD(T)": -112.9, "ωB97M-V in C-PCM": -122.5}, "energy_without_thermal_terms_by_ωB97M-V_kJ_per_mol": -186.9, "centre": "Si2", "centre's_charge": 1.87, "centre's_neighbours": [{"atoms": "Si2–Si5", "group": "SiH₄, which leaves", "length_ang": 4.216, "bond_order": 0, "charge": 0.57}, {"atoms": "Si2–O1", "group": "OH", "length_ang": 1.67, "bond_order": 0.69, "charge": -0.94, "hydrogen_bonds_accepted": 0}, {"atoms": "Si2–O3", "group": "OH", "length_ang": 1.653, "bond_order": 0.71, "charge": -0.95, "hydrogen_bonds_accepted": 0}, {"atoms": "Si2–O4", "group": "OH", "length_ang": 1.653, "bond_order": 0.72, "charge": -0.96, "hydrogen_bonds_accepted": 0}, {"atoms": "Si2–O6", "group": "O", "length_ang": 1.591, "bond_order": 0.94, "charge": -1.09, "hydrogen_bonds_accepted": 2}]}], "barrier": {"at_25_C_kJ_per_mol": {"ωB97M-V": 52.4, "PBE0-D3(BJ)": 59.1, "r²SCAN-D4": 55.6, "LC-ωPBE-D3(BJ)": 57.2, "CCSD(T)": 59.1, "ωB97M-V in C-PCM": 53.1}, "range_over_the_methods_kJ_per_mol": 6.7, "that_range_as_percent_of_ωB97M-V's_barrier": 13, "by_ωB97M-V_it_runs": "from the reactants' complex to saddle 1", "its_parts_by_ωB97M-V_kJ_per_mol": {"energy_in_a_vacuum": 23.6, "the_continuum": 21.0, "zero_point_energy": -0.5, "thermal_enthalpy": -5.5, "minus_T_times_entropy": 13.7}, "the_same_rise_by_the_structures'_B3LYP-D4_kJ_per_mol": 69.6}, "rates": [{"celsius": 25, "barrier_by_ωB97M-V_kJ_per_mol": 52.4, "log10_of_the_rate_per_second_with_1_mol_per_L_of_etchant": {"ωB97M-V": 3.6, "PBE0-D3(BJ)": 2.4, "r²SCAN-D4": 3.0, "LC-ωPBE-D3(BJ)": 2.8, "CCSD(T)": 2.4, "ωB97M-V in C-PCM": 3.5}, "log10_of_the_dilute_rate_constant_from_the_separate_reactants_by_ωB97M-V_L_per_mol_s": 6.4}, {"celsius": 80, "barrier_by_ωB97M-V_kJ_per_mol": 54.1, "log10_of_the_rate_per_second_with_1_mol_per_L_of_etchant": {"ωB97M-V": 4.9, "PBE0-D3(BJ)": 3.9, "r²SCAN-D4": 4.4, "LC-ωPBE-D3(BJ)": 4.1, "CCSD(T)": 3.9, "ωB97M-V in C-PCM": 4.7}}], "net_reaction": {"about": "That bond's reaction with the neutral reagent, between separate molecules in the continuum with no explicit water, each at 1 mol/L but for water, which is pure. Against eight measured equilibria, ωB97M-V's net reactions are 28 kJ/mol (109%) too favourable for the four in which HF replaces a borate's OH, and 6 (47%) off on average for the rest.", "smiles": "O + O[Si](O)(O)[SiH3] >> O[Si](O)(O)O + [SiH4]", "free_energy_at_25_C_kJ_per_mol": {"ωB97M-V": -129.6, "PBE0-D3(BJ)": -109.9, "r²SCAN-D4": -124.5, "LC-ωPBE-D3(BJ)": -115.9, "CCSD(T)": -125.7, "ωB97M-V in C-PCM": -133.7}, "energy_without_thermal_terms_by_ωB97M-V_kJ_per_mol": -115.5}, "other_saddles_or_held_points": {"about": "These are the structures' own B3LYP-D4 energies, with no thermal terms, above the reactants' complex. None is on the paths above.", "list": [{"between": ["the products' complex", "an intermediate with the bond broken and a new group on the centre"], "is_a_saddle": true, "energy_kJ_per_mol": 20.3, "changing_bonds_ang": ["O–H 1.21", "Si–H 1.87"]}, {"between": ["intermediate 1", "an intermediate with the bond broken and a new group on the centre"], "is_a_saddle": true, "energy_kJ_per_mol": 58.7, "changing_bonds_ang": ["Si–Si 2.97"]}]}, "starts_in_the_search": 9171, "series": ["Si–SiH₃, with OH or SiH₃ on the centre, in which what changes is the number of SiH₃ groups on the centre", "Si–SiH₃, with H or OH on the centre, in which what changes is the number of OH groups on the centre", "Si–SiH₃, with OH or F on the centre, in which what changes is the number of F groups on the centre", "M(OH)₃–M′H₃, in which what changes is the elements M and M′", "Si(OH)₃ bound to a larger piece of Si or SiGe, in which what changes is the group that leaves", "Si(OH)₃ bound to a substituted Si, in which what changes is the group that leaves", "Si(OH)₃ bound to a dopant, in which what changes is the group that leaves", "Si(OH)₃–SiH₃ with each etchant"], "structures_ang": {"the separate cluster": ["O -1.732 -1.015 0.006", "Si -0.203 -0.495 -0.323", "O 0.936 -1.598 0.124", "O -0.298 -0.325 -1.960", "Si 0.374 1.481 0.791", "H -1.951 -1.254 0.920", "H 0.886 -2.505 -0.220", "H 0.492 -0.037 -2.441", "H 0.319 1.281 2.263", "H -0.574 2.564 0.421", "H 1.750 1.904 0.418"], "the reactants' complex": ["O -0.448 0.464 0.428", "Si 1.008 0.095 -0.133", "O 2.177 0.011 1.042", "O 1.636 1.243 -1.153", "Si 0.877 -1.969 -1.260", "O 1.297 -1.541 3.141", "O -0.231 1.957 -3.046", "O -2.232 1.038 -1.425", "O -1.290 -1.006 2.442", "O -0.758 2.828 1.631", "H 1.491 -2.478 2.987", "H 1.942 -0.554 1.819", "H 1.029 1.528 -1.880", "H -0.095 -1.910 -2.391", "H 0.408 -3.058 -0.354", "H 2.176 -2.422 -1.837", "H 0.328 -1.444 2.955", "H -1.027 1.618 -2.561", "H -0.167 1.407 -3.841", "H -2.627 0.209 -1.734", "H -1.591 0.770 -0.695", "H -1.761 -1.771 2.081", "H -1.021 -0.456 1.641", "H -0.623 1.950 1.169", "H -0.497 3.490 0.975"], "saddle 1": ["O -1.207 2.490 -0.082", "Si -1.496 1.034 -0.850", "O -2.518 1.565 -2.091", "O -0.225 0.464 -1.734", "Si -2.931 -0.512 0.148", "O 2.428 0.392 -1.077", "O 2.742 -2.318 -0.580", "O 2.047 1.412 1.451", "O 0.525 -2.208 0.938", "O -0.235 0.256 1.046", "H -0.620 2.358 0.680", "H -2.124 2.183 -2.726", "H 0.692 0.406 -1.368", "H -3.166 -0.199 1.585", "H -4.278 -0.574 -0.494", "H -2.372 -1.891 0.079", "H 2.429 0.804 -0.180", "H 2.635 -0.559 -0.917", "H 3.481 -2.539 0.007", "H 1.901 2.370 1.449", "H 1.120 0.995 1.337", "H -0.208 -2.706 0.547", "H 1.933 -2.332 0.002", "H 0.200 -1.234 0.973", "H -0.753 0.342 1.859"], "intermediate 1": ["O 0.792 -0.884 0.903", "Si 0.854 0.499 -0.092", "O 0.770 1.554 1.345", "O -0.588 1.220 -0.650", "Si 2.963 1.308 -0.798", "O 0.832 -0.596 -1.527", "O -2.703 -0.621 -0.669", "O -1.550 1.452 2.812", "O -1.822 -1.238 1.926", "O -0.993 -2.566 -1.701", "H 0.887 -1.708 0.403", "H 1.508 1.433 1.959", "H -0.881 1.950 -0.083", "H 3.981 0.213 -0.841", "H 3.571 2.397 0.025", "H 2.897 1.839 -2.195", "H 0.761 -0.119 -2.367", "H -2.249 -1.381 -1.099", "H -2.024 0.091 -0.712", "H -0.702 1.551 2.310", "H -1.799 0.524 2.613", "H -2.273 -1.072 1.066", "H -0.872 -1.177 1.680", "H -0.285 -1.863 -1.674", "H -1.076 -2.807 -2.635"], "saddle 2": ["O 0.600 -2.149 -0.943", "Si 1.099 -0.828 -0.072", "O 0.334 0.646 -0.364", "O 0.195 -1.257 1.291", "Si 2.627 -0.150 -2.547", "O 2.585 -0.778 0.670", "O -2.550 -1.438 0.996", "O -2.398 0.466 -1.076", "O -2.729 0.723 2.826", "O -0.629 2.235 1.713", "H 0.956 -2.185 -1.843", "H 0.741 1.155 -1.083", "H -2.646 -0.841 0.222", "H 4.139 -0.054 -2.475", "H 2.321 1.143 -3.279", "H 2.487 -1.133 -3.693", "H 3.308 -0.511 0.082", "H -1.572 -1.480 1.115", "H 0.303 -0.684 2.063", "H -1.452 0.599 -0.847", "H -2.839 1.277 -0.783", "H -2.741 -0.069 2.244", "H -1.992 1.265 2.466", "H 0.106 2.359 2.332", "H -0.253 1.689 0.986"], "the products' complex": ["O -1.866 -2.654 0.413", "Si -1.256 -1.157 -0.009", "O -0.196 -1.507 -1.228", "O -2.522 -0.364 -0.717", "Si 1.601 1.419 -1.734", "O -0.616 -0.378 1.222", "O -0.712 2.205 1.419", "O 2.310 -2.253 -0.343", "O -2.410 2.388 -0.684", "O 1.795 -0.959 1.987", "H 1.725 -1.534 2.764", "H 0.704 -1.805 -0.953", "H -2.478 0.622 -0.749", "H 2.364 2.664 -2.008", "H 1.867 0.989 -0.344", "H 0.158 1.692 -1.922", "H 2.361 -3.207 -0.183", "H -0.673 1.189 1.369", "H -1.143 2.406 2.262", "H 2.215 -1.844 0.557", "H 2.045 0.370 -2.683", "H -2.438 -2.671 1.194", "H -1.786 2.435 0.088", "H 0.837 -0.740 1.725", "H -1.887 2.693 -1.442"]}, "run_times": ["search by a learned potential (OrbMol-v2) plus a model of solvation (25 atoms): 725 s on 32 vCPUs (AMD EPYC).", "convergence of saddles, with the descents to their ends, by B3LYP-D4 in C-PCM water, in PySCF, 4 runs (25 atoms): 462 to 723 s each on 8 vCPUs (AMD EPYC, Intel Xeon).", "relaxation of the lowest candidates by B3LYP-D4 in C-PCM water, in PySCF, 3 runs (25 atoms): 323 to 427 s each on 8 vCPUs (AMD EPYC).", "vibrations by B3LYP-D4 in C-PCM water, in PySCF, 5 runs (25 atoms): 616 to 798 s each on 16 vCPUs (AMD EPYC, Intel Xeon).", "search by a learned potential (OrbMol-v2) plus a model of solvation, 2 runs (11 to 14 atoms): 36 to 384 s each on 16 vCPUs (AMD EPYC).", "relaxation of the lowest candidates by B3LYP-D4 in C-PCM water, in PySCF, 5 runs (3 to 14 atoms): 15 to 130 s each on 4 vCPUs (AMD EPYC).", "vibrations by B3LYP-D4 in C-PCM water, in PySCF, 5 runs (3 to 14 atoms): 7 to 258 s each on 4 vCPUs (AMD EPYC, Intel Xeon).", "search by a learned potential (OrbMol-v2) plus a model of solvation, with no result as it stopped with an error: 64 s on 16 vCPUs (AMD EPYC).", "search by a learned potential (OrbMol-v2) plus a model of solvation, 3 runs (3 to 9 atoms): 10 to 208 s each on 4 vCPUs (AMD EPYC).", "def2-TZVPD single points in PySCF, in four functionals in SMD water, and in ωB97M-V also in C-PCM and a vacuum, 10 runs (3 to 25 atoms): 18 to 867 s each on 4 vCPUs (AMD EPYC, Intel Xeon)."]}